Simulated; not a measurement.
{"guest": "Br", "face": "Al(111)", "about": "Br in place of Al, from the face inwards. That bears on whether it gathers at the face of a growing film of Al, or is buried in it.", "method": "Plane-wave PAW DFT in VASP 6.6.1, with its usual datasets at 450 eV. rev-vdW-DF2 made the structures, from the proposals of the learned potential PET-MAD. RPBE, BEEF-vdW and r²SCAN+rVV10 are single points on those, with all lengths scaled to each one's own lattice. The face is an ideal one, in a small cell with no other defect, and energies are electronic unless they say otherwise. The slab is Al42, 11.7 Å thick with its lowest 14 atoms held, in a cell of 0.49 nm² by 25.2 Å. Its k-mesh is 3×3 for structures and 7×7 for energies, which are extrapolated from a Gaussian smearing of 0.2 eV, and have a dipole correction. The slab's runs have no spin, and each state was tested for a magnet from one start in rev-vdW-DF2. Against rev-vdW-DF2's, lengths are +0.6% in RPBE, -0.4% in BEEF-vdW, -1.3% in r²SCAN+rVV10. The guest is counted from HBr less ½ H2, in the gas, and the atom that it replaces from solid Al.", "search": "One Al atom was replaced in each of 3 of its planes. At each site, PET-MAD relaxed 32 starts up to 1.5 Å off the site, and DFT the lowest one or two that stayed within 2.4 Å of it and left the other atoms on theirs. Any structure in which whole planes of the film had slid was set aside, even if lower, since these values are for the unfaulted film. The guest may be lower between the atoms, on top of the face, or where a neighbour has filled the site, none of which is sought here, and nor is any barrier.", "known_errors": ["Our check against measurements, mostly quoted ones, had only lone atoms in pure metals, with no halogen and only two on a lattice site. It added the interstitials' zero-point energies. For the deepest H's energy against the enthalpy of solution in the bulk, in 14 cases (H), rev-vdW-DF2 was off by a mean 0.11 eV (24% of their mean size), and by 21% in the changes between them, which met our mark. The first figure is 42% in RPBE, 52% in BEEF-vdW and 23% in r²SCAN+rVV10. For the face's state against the deepest, beside the enthalpy of segregation, in 15 cases (C, S, Si and H), rev-vdW-DF2 was off by a mean 0.29 eV (23% of their mean size), and by 56% in the changes between them, which missed our mark. The first figure is 25% in RPBE, 25% in BEEF-vdW and 30% in r²SCAN+rVV10. Those on a lattice site were off by 0.70 eV (50%) and 0.75 eV (79%), against measurements that we had marked beforehand as weak.", "In random samples, the differences between a case's states and tops moved by a mean 0.01 eV (1% of their mean size) and at most 0.10 eV, in 174 cases, with two more k-points each way in rev-vdW-DF2. Lone atoms' formation energies then moved by a mean 0.01 eV (1% of their mean size) and at most 0.14 eV, in 171 cases. The Bader charges' grid wasn't tested.", "Our DFT code, a second code with its own datasets, differed on the energies between states and tops by a mean 0.02 eV (1% of their mean size) and at most 0.14 eV, in 122 cases, and in r²SCAN+rVV10 by a mean 0.02 eV (1% of their mean size) and at most 0.15 eV, in 122 cases. It didn't repeat the formation energies.", "On lattice sites, a larger slab moved those differences in rev-vdW-DF2 by a mean 0.11 eV (13% of their mean size) and at most 0.53 eV, in 18 cases, and the formation energies by a mean 0.09 eV (5% of their mean size) and at most 0.59 eV, in 20 cases.", "Between the atoms, a larger slab moved those differences in rev-vdW-DF2 by a mean 0.08 eV (4% of their mean size) and at most 0.37 eV, in 9 cases, and the formation energies by a mean 0.05 eV (4% of their mean size) and at most 0.20 eV, in 9 cases.", "With three times the starts, on the same potential, 1 of 119 states and 1 of 15 tops were new or over 0.05 eV lower."], "sites": [{"site_under_the_outermost_atoms_Å": 0.0, "outcome": "No minimum was found with the guest on that site. DFT's starts ended 2 with the guest over 2.4 Å from the site."}, {"site_under_the_outermost_atoms_Å": 2.4, "the_guest_lies": "beside or over the vacancy, rather than in it", "formation_energy_eV": {"rev-vdW-DF2": 1.25, "RPBE": 2.09, "BEEF-vdW": 1.87, "r²SCAN+rVV10": 2.13, "range": "0.88 eV, 48% of their mean size", "signs": "agree"}, "energy_over_that_at_4.7_Å_eV": {"rev-vdW-DF2": -0.43, "RPBE": -0.38, "BEEF-vdW": -0.41, "r²SCAN+rVV10": -0.41, "range": "0.05 eV, 12% of their mean size", "signs": "agree"}, "in_rev-vdW-DF2": {"move_off_the_site_Å": 1.02, "height_over_the_clean_face's_outermost_atoms_Å": -1.54, "nearest_neighbours_Å": {"Al": [2.59, 2.69, 2.69, 2.98, 3.0, 3.03, 3.05]}, "bader_charge_e": -0.99, "largest_move_of_a_film_atom_Å": 1.03, "it_and_its_neighbours_Å": "Br 0.00 0.00 -1.54; Al -0.24 0.66 0.95; Al 0.83 2.36 -2.51; Al -2.13 1.33 -2.52; Al -0.74 -2.20 0.32; Al 2.05 -1.23 0.27; Al 2.89 0.36 -2.39; Al -2.52 -1.48 -2.42"}}, {"site_under_the_outermost_atoms_Å": 4.7, "the_guest_lies": "in the site", "formation_energy_eV": {"rev-vdW-DF2": 1.67, "RPBE": 2.47, "BEEF-vdW": 2.27, "r²SCAN+rVV10": 2.54, "range": "0.87 eV, 39% of their mean size", "signs": "agree"}, "in_rev-vdW-DF2": {"move_off_the_site_Å": 0.19, "height_over_the_clean_face's_outermost_atoms_Å": -4.51, "nearest_neighbours_Å": {"Al": [2.93, 2.93, 2.93, 2.93, 2.94, 2.94, 2.94, 2.95, 2.95, 3.14, 3.14, 3.14]}, "bader_charge_e": -0.94, "largest_move_of_a_film_atom_Å": 0.26, "it_and_its_neighbours_Å": "Br 0.00 0.00 -4.51; Al 0.55 2.87 -4.67; Al 2.21 -1.92 -4.68; Al -2.77 -0.96 -4.67; Al 2.77 0.95 -4.69; Al -2.21 1.93 -4.68; Al -0.57 -2.88 -4.68; Al -1.17 -1.39 -2.20; Al 1.79 -0.32 -2.19; Al -0.62 1.71 -2.20; Al 1.09 1.28 -7.16; Al 0.56 -1.60 -7.16; Al -1.67 0.30 -7.16"}}], "doubts": ["Some of these results are doubtful; see the notes after them."], "notes_on_the_results": {"doubts": ["The state at 2.4 Å has a whole plane of the film shifted sideways by 0.4 Å, so its energy may depend on the slab's size."]}, "run_times": ["rev-vdW-DF2 single points on a crystal at several volumes in VASP (1 atoms): 364 s on 16 vCPUs (AMD EPYC).", "RPBE single points on a crystal at several volumes in VASP (1 atoms): 19 s on 16 vCPUs (AMD EPYC).", "BEEF-vdW single points on a crystal at several volumes in VASP (1 atoms): 347 s on 16 vCPUs (AMD EPYC).", "r²SCAN+rVV10 single points on a crystal at several volumes in VASP (1 atoms): 100 s on 16 vCPUs (AMD EPYC).", "a search with the learned potential PET-MAD, 4 runs (42 atoms): 40 to 117 s each on 16 vCPUs (AMD EPYC, Intel Xeon).", "rev-vdW-DF2 relaxation of a slab in VASP, with the learned potential PET-MAD choosing the steps, 7 runs (42 atoms): 186 to 369 s each on 16 vCPUs (AMD EPYC, Intel Xeon).", "rev-vdW-DF2 single point on a slab in VASP, with Bader's charges by critic2, 3 runs (42 atoms): 342 to 492 s each on 16 vCPUs (AMD EPYC, Intel Xeon).", "RPBE, BEEF-vdW and r²SCAN+rVV10 single points on a slab in VASP, 3 runs (42 atoms): 1,180 to 1,811 s each on 16 vCPUs (AMD EPYC, Intel Xeon).", "rev-vdW-DF2 test for spin in VASP, 3 runs (42 atoms): 312 to 405 s each on 16 vCPUs (AMD EPYC, Intel Xeon).", "rev-vdW-DF2 relaxation of a molecule, and its single points in four functionals, in VASP, 2 runs (2 atoms): 132 to 145 s each on 16 vCPUs (AMD EPYC)."]}